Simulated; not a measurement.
{"formula": "In3PS3", "space_group": "Pmn2_1", "property": "dielectric response", "method": {"name": "r²SCAN perturbation theory for the field, and r²SCAN+rVV10 finite displacements for the vibrations, at 0 K", "program": "dft", "known_error": "In our tests against measurements, in r²SCAN, electronic permittivities of main-group and closed-shell compounds were typically 4% too high (65 crystals), and static ones under 20 were 4% off (85, mostly measured at room temperature)."}, "notes": ["In our tests on crystals that have gaps under 1.5 eV and no Pb or Bi, the electronic permittivity was up to 40% off.", "The indices and the reflectance, at normal incidence, hold well below the gap and above the vibrations, and the polarisability is by Clausius and Mossotti's relation. A single permittivity is a mean over directions, and the single index and the reflectance follow from the mean electronic permittivity. The principal indices are listed lowest first, and the birefringence is their spread.", "Tensors have x along a and y in the plane of a and b, and a Born tensor is that of the atom at its site's listed position, with a row for each direction of the field. An element's sites are numbered in the structure's order.", "The listed frequencies are harmonic, at Γ and transverse, with each degenerate set given once. Stability away from Γ wasn't calculated.", "The static permittivity is for a cell that keeps its shape, so it leaves out any part from a piezoelectric strain.", "The remaining notes are on the crystal's structure and ground state.", "The gap in r²SCAN+rVV10 is typically 20 to 30% too narrow, by our tests."], "caution": "Some of these results are doubtful; see the notes after them.", "structure": {"cell": {"a": 4.019, "b": 16.034, "c": 5.698}, "sites": [["In", "2a", 0, 0.066, 0], ["In", "2a", 0, 0.5662, 0.013], ["In", "2a", 0, 0.7998, 0.0094], ["P", "2a", 0, 0.9324, 0.764], ["S", "2a", 0, 0.2002, 0.7792], ["S", "2a", 0, 0.4331, 0.7818], ["S", "2a", 0, 0.6824, 0.7483]], "relaxed_in": "r²SCAN+rVV10", "starting_structure": "a calculated one, made by putting other elements into a structure from the Materials Project or the Crystallography Open Database and relaxing it with the learned potential PET-OMat"}, "values": {"static_permittivity": 11.4, "electronic_permittivity": 6.32, "ionic_permittivity": 5.04, "refractive_index": 2.51, "principal_refractive_indices": [2.494, 2.51, 2.535], "birefringence": 0.042, "reflectance_below_the_gap": 0.185, "electronic_polarisability_Å3_per_formula_unit": 28.0, "static_permittivity_tensor": [[16.0, 0, 0], [0, 9.13, 0], [0, 0, 8.97]], "electronic_permittivity_tensor": [[6.43, 0, 0], [0, 6.3, 0], [0, 0, 6.22]], "born_charges_e": [{"site": "In1", "mean": 2.4, "tensor": [[2.57, 0, 0], [0, 1.97, 0.14], [0, -0.06, 2.67]]}, {"site": "In2", "mean": 2.97, "tensor": [[3.04, 0, 0], [0, 3.3, -0.76], [0, 0.7, 2.57]]}, {"site": "In3", "mean": 2.78, "tensor": [[2.94, 0, 0], [0, 3.03, 0.62], [0, -0.74, 2.38]]}, {"site": "P", "mean": -2.1, "tensor": [[-2.3, 0, 0], [0, -1.79, -0.02], [0, 0.16, -2.2]]}, {"site": "S1", "mean": -2.17, "tensor": [[-2.72, 0, 0], [0, -1.65, 0.73], [0, 0.61, -2.14]]}, {"site": "S2", "mean": -2.09, "tensor": [[-2.53, 0, 0], [0, -1.85, -0.89], [0, -0.65, -1.89]]}, {"site": "S3", "mean": -1.8, "tensor": [[-1.0, 0, 0], [0, -3.0, 0.08], [0, -0.01, -1.39]]}], "infrared_active_frequencies_cm-1": [15, 30, 48, 57, 62, 70, 70, 82, 103, 104, 110, 114, 162, 195, 220, 227, 244, 252, 259, 296, 298, 306, 321, 323, 324, 325, 330, 332, 349, 349, 365, 378], "permittivity_that_each_adds": [0.0, 0.0, 2.16, 0.02, 0.03, 0.0, 0.01, 0.01, 0.01, 0.15, 0.08, 0.07, 0.0, 0.03, 0.09, 0.09, 0.11, 0.37, 0.49, 0.21, 0.43, 0.35, 0.0, 0.14, 0.0, 0.08, 0.0, 0.0, 0.07, 0.0, 0.06, 0.0], "other_optical_frequencies_cm-1": [39, 48, 63, 66, 260, 275, 332], "highest_polar_longitudinal_frequency_cm-1": 381}, "ground_state": {"method": "r²SCAN+rVV10", "program": "dft", "energy_above_hull_meV_per_atom": 59, "magnetic_order": "none"}, "notes_on_the_results": {"notes": ["The least direct gap is only 1.16 eV in r²SCAN+rVV10, whose gaps are usually too narrow, so the electronic permittivity and the figures that grow with it may be too large. In our tests r²SCAN's ε∞ was 7% above measurement in GaAs, but 29% in Cu₂O, whose band edge has d states.", "Of the 5.04 that the ions add to the mean permittivity, 2.16 comes from the vibration at 48 cm⁻¹ (kinetic energy 92% S), 0.49 from that at 259 cm⁻¹ (82% S and 17% In) and 0.43 from that at 298 cm⁻¹ (80% S and 15% In). The polar vibrations' mean frequency, weighted by what each adds and taken over inverse squares, is 71 cm⁻¹.", "The lowest optical vibration's kinetic energy is 79% In and 17% S, and the highest one's 81% S and 18% In.", "The lowest frequency is too near zero to tell whether the crystal would distort, since for such a vibration a real one under 20 cm⁻¹ can't be told from an imaginary one."]}, "run_times": {"this_property": ["r²SCAN+rVV10 finite-difference Γ-point phonons with their ground state, 2 runs (14 atoms): 84 s (60 k-points) and 7.2 min (252 k-points) on 16 vCPUs (AMD EPYC).", "r²SCAN DFPT permittivity and Born charges with their ground state (14 atoms, 60 k-points, 324-point k-mesh for the density and further k-points of its own for the field's response): 98 s on 16 vCPUs (AMD EPYC).", "Together these used 2.7 vCPU-hours."]}}